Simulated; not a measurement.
{"material": "amorphous Ta₆₁Si₃₉ oxide", "family": "optical oxide films and glasses", "design": {"base": "Ta", "second": "Si", "second_percent": 39, "third": null, "third_percent": 0, "fourth": null, "fourth_percent": 0}, "nominal_atomic_percent": {"O": 69.74, "Si": 11.8, "Ta": 18.46}, "method": "One cell of this glass, which learned potentials quenched from the melt and DFT then relaxed. One cell's values scatter about the glass's. Springs kept the hot anions from pairing. So fast a quench leaves more disorder than a real glass has, and the composition may really crystallise or unmix. VASP then calculated the cells in r²SCAN+rVV10 at one k-point, without spin. A cell counts as relaxed if no force is over 0.15 eV/Å. A learned potential proposes how the ions follow a strain or a field, and directions in which it slides are pinned. That can leave one cell's modulus a fifth too high. The moduli are Voigt's averages, an upper bound. Neighbours are counted within 1.32 times the cation's usual distance to its three nearest anions, and their means are over the cations. The mean bond length averages each kind of bond's median. The formation energy is from the elements' crystals and molecules, whose runs had their own cutoff and k-meshes, with no correction. The electrons' responses are plain r²SCAN's. The spectrum is of independent electrons on a finer mesh, with the empty bands raised by HSE06's shift. Tauc's line is fitted where α is 30,000 to 200,000 per cm, and no gap is given where it ends well below the cells' lowest transitions. The index is at 633 nm, from ε∞ in a finite field, with that spectrum's dispersion.", "check_against_measurements": {"summary": "Against measurements on dense films and bulk glasses of oxides and oxynitrides, this method's mean error, and its root-mean-square error in a change, were: density 1% low and 5% (45 cases); Young's modulus 18% low and 21% (29 cases); index 1% high and 3% (34 cases); dielectric constant κ 3% low and 37% (76 cases); Tauc gap 13% low and 23% (31 cases, and 1 with no value). Over amorphous materials of all sorts, they were 1% high and 2% for 50 bond lengths, and 1% high and 13% for 53 coordination numbers. No formation energy or thermal conductivity was compared.", "properties": {"density": {"bar": "met", "least_change_taken_as_resolved": "12%"}, "Young's modulus": {"bar": "missed, with an error in a change of 21% (23% among films), against a bar of 11% and 64% for predicting no change", "least_change_taken_as_resolved": "26%"}, "refractive index": {"bar": "missed, with an error in a change of 4.1% among films, against a bar of 3.5% and 19% for predicting no change", "least_change_taken_as_resolved": "7%"}, "dielectric constant κ": {"bar": "missed, with an error in a change of 37% (45% among films), against a bar of 15% and 90% for predicting no change", "least_change_taken_as_resolved": "57%"}, "Tauc gap": {"bar": "missed, with an error in a change of 23%, against a bar of 9% and 39% for predicting no change", "least_change_taken_as_resolved": "26%"}, "mean bond length": {"bar": "missed, with an error in a change of 2.7% among films, against a bar of 2% and 22% for predicting no change", "least_change_taken_as_resolved": "4%"}, "mean coordination number": {"bar": "missed, with an error in a change of 13% (15% among films), against a bar of 10% and 69% for predicting no change", "least_change_taken_as_resolved": "17%"}}}, "atoms_in_the_cell": {"O": 67, "Si": 11, "Ta": 18}, "density_g_per_cm3": 5.625, "youngs_modulus_gpa": 70.016, "mean_coordination": 4.897, "mean_bond_length_angstrom": 1.834, "formation_energy_ev_per_atom": -3.004, "bulk_modulus_gpa": 42.965, "shear_modulus_gpa": 28.499, "failures": [], "structure_from_the_learned_potential": {"cubic_cell_side_angstrom": 11.11, "positions_angstrom": {"O": [[9.861, 6.655, 6.985], [9.608, 8.254, 4.759], [5.15, 4.414, 8.272], [6.41, 4.263, 1.919], [3.46, 10.778, 9.456], [5.138, 8.572, 5.162], [10.242, 1.565, 4.52], [7.647, 4.872, 7.981], [9.055, 10.422, 6.175], [0.075, 4.269, 2.946], [6.165, 10.97, 8.069], [0.777, 6.464, 4.949], [0.417, 7.215, 9.247], [5.89, 9.649, 2.839], [8.639, 0.784, 8.699], [6.704, 7.213, 3.331], [6.858, 4.436, 10.454], [9.044, 2.869, 7.157], [6.691, 2.453, 8.791], [4.787, 2.207, 1.52], [2.695, 5.204, 3.843], [2.055, 2.407, 1.934], [5.525, 4.963, 4.789], [3.474, 4.448, 1.086], [8.82, 5.046, 1.15], [0.58, 2.257, 9.732], [2.908, 4.226, 6.276], [0.918, 10.284, 9.003], [5.499, 0.12, 4.995], [10.564, 4.253, 5.664], [10.262, 4.316, 8.601], [4.911, 6.49, 6.519], [11.103, 8.825, 7.092], [9.033, 8.902, 8.541], [1.1, 5.486, 7.228], [10.229, 9.047, 11.055], [2.619, 7.477, 7.801], [10.046, 7.077, 2.474], [1.445, 2.815, 4.59], [4.26, 7.282, 2.078], [0.123, 5.08, 10.999], [10.843, 1.185, 7.493], [7.988, 5.505, 5.307], [6.419, 0.306, 10.396], [6.626, 6.572, 0.724], [7.747, 8.931, 0.961], [1.476, 10.992, 6.032], [1.343, 6.431, 1.638], [3.132, 2.277, 10.668], [9.061, 0.124, 0.487], [0.751, 8.776, 3.533], [9.695, 9.676, 2.504], [10.204, 2.042, 1.819], [1.109, 0.295, 3.294], [9.139, 2.511, 10.573], [2.568, 1.822, 8.115], [6.131, 2.325, 3.692], [3.619, 10.148, 7.032], [2.361, 8.413, 5.577], [5.178, 9.055, 0.081], [7.611, 1.481, 5.629], [3.53, 10.133, 3.769], [7.364, 7.853, 6.317], [7.513, 1.955, 1.509], [5.235, 2.573, 6.101], [2.187, 4.252, 9.29], [5.152, 8.542, 8.462]], "Si": [[2.138, 2.631, 9.47], [6.606, 4.053, 8.922], [9.128, 9.723, 0.992], [8.956, 1.69, 0.851], [3.361, 2.805, 1.069], [6.107, 1.605, 5.118], [6.217, 2.672, 2.143], [10.297, 8.423, 3.325], [5.096, 9.904, 4.193], [7.032, 0.89, 8.981], [7.219, 5.088, 0.78]], "Ta": [[6.425, 6.664, 5.026], [1.049, 7.329, 6.595], [10.735, 8.927, 9.256], [9.42, 1.177, 6.093], [10.625, 5.476, 1.679], [2.221, 11.1, 7.841], [9.046, 8.571, 6.552], [9.096, 4.922, 6.686], [9.954, 2.271, 8.84], [6.063, 8.198, 1.54], [1.293, 4.588, 5.221], [0.528, 2.078, 3.085], [3.013, 5.91, 2.183], [0.619, 5.285, 9.2], [5.169, 10.122, 9.597], [4.11, 8.235, 6.94], [4.707, 4.371, 6.416], [1.817, 10.045, 4.429]]}}, "structure_relaxed_by_dft": {"cubic_cell_side_angstrom": 11.104, "positions_angstrom": {"O": [[9.871, 6.661, 6.974], [9.603, 8.24, 4.771], [5.14, 4.404, 8.281], [6.409, 4.261, 1.935], [3.452, 10.805, 9.433], [5.126, 8.56, 5.152], [10.256, 1.569, 4.523], [7.64, 4.876, 7.986], [9.073, 10.419, 6.175], [0.078, 4.251, 2.959], [6.172, 10.962, 8.043], [0.756, 6.451, 4.942], [0.413, 7.196, 9.244], [5.899, 9.655, 2.836], [8.66, 0.777, 8.664], [6.701, 7.222, 3.317], [6.844, 4.425, 10.46], [9.028, 2.873, 7.165], [6.713, 2.45, 8.785], [4.787, 2.202, 1.527], [2.693, 5.209, 3.854], [2.057, 2.409, 1.929], [5.511, 4.966, 4.768], [3.476, 4.449, 1.092], [8.811, 5.037, 1.144], [0.598, 2.328, 9.73], [2.904, 4.211, 6.277], [0.91, 10.297, 9.015], [5.515, 0.11, 5.012], [10.555, 4.235, 5.668], [10.25, 4.331, 8.586], [4.911, 6.481, 6.516], [11.099, 8.829, 7.111], [9.021, 8.885, 8.548], [1.091, 5.464, 7.218], [10.224, 9.029, 11.061], [2.604, 7.442, 7.789], [10.037, 7.061, 2.478], [1.468, 2.802, 4.589], [4.26, 7.298, 2.085], [0.129, 5.06, 10.996], [10.872, 1.217, 7.496], [7.976, 5.497, 5.313], [6.438, 0.302, 10.378], [6.612, 6.57, 0.723], [7.732, 8.931, 0.944], [1.447, 10.979, 6.02], [1.338, 6.417, 1.644], [3.144, 2.284, 10.657], [9.062, 0.121, 0.484], [0.744, 8.76, 3.539], [9.669, 9.658, 2.511], [10.195, 2.046, 1.815], [1.107, 0.286, 3.279], [9.131, 2.508, 10.565], [2.574, 1.85, 8.092], [6.128, 2.313, 3.698], [3.586, 10.142, 7.018], [2.359, 8.396, 5.568], [5.154, 9.064, 0.078], [7.624, 1.485, 5.627], [3.537, 10.141, 3.761], [7.352, 7.844, 6.327], [7.509, 1.956, 1.509], [5.252, 2.579, 6.11], [2.239, 4.285, 9.276], [5.133, 8.545, 8.448]], "Si": [[2.166, 2.661, 9.453], [6.599, 4.048, 8.925], [9.12, 9.712, 0.991], [8.949, 1.685, 0.852], [3.366, 2.807, 1.067], [6.114, 1.601, 5.128], [6.214, 2.669, 2.152], [10.283, 8.408, 3.331], [5.095, 9.905, 4.191], [7.049, 0.88, 8.958], [7.208, 5.085, 0.787]], "Ta": [[6.412, 6.668, 5.017], [1.027, 7.313, 6.588], [10.735, 8.918, 9.258], [9.431, 1.178, 6.099], [10.621, 5.459, 1.682], [2.192, 0.014, 7.834], [9.036, 8.569, 6.568], [9.091, 4.918, 6.691], [9.958, 2.299, 8.841], [6.047, 8.201, 1.537], [1.295, 4.573, 5.219], [0.533, 2.071, 3.082], [3.017, 5.913, 2.189], [0.638, 5.274, 9.199], [5.161, 10.126, 9.581], [4.081, 8.235, 6.926], [4.708, 4.379, 6.417], [1.818, 10.034, 4.421]]}}, "run_times": ["melt and quench on the learned potential PET-MAD-S 1.6 (with VASP's single points, to correct its pressure), 6 runs (96 to 99 atoms): 4,635 to 9,447 s each on 4 vCPUs (AMD EPYC).", "r²SCAN+rVV10 relaxation in VASP, 6 runs (96 to 99 atoms): 277 to 2,237 s each on 16 vCPUs (AMD EPYC, Intel Xeon).", "r²SCAN response to a field in VASP, 4 runs (96 to 99 atoms): 1,302 to 2,199 s each on 16 vCPUs (AMD EPYC, Intel Xeon).", "r²SCAN+rVV10 force constants in VASP, 4 runs (96 to 99 atoms): 519 to 772 s each on 16 vCPUs (AMD EPYC, Intel Xeon).", "r²SCAN+rVV10 elastic constants in VASP, 6 runs (96 to 99 atoms): 860 to 1,251 s each on 16 vCPUs (AMD EPYC, Intel Xeon).", "HSE06 levels in VASP, 4 runs (96 to 99 atoms): 177 to 342 s each on 16 vCPUs (AMD EPYC, Intel Xeon).", "r²SCAN optical spectrum in VASP, 4 runs (96 to 99 atoms): 544 to 957 s each on 16 vCPUs (AMD EPYC, Intel Xeon).", "r²SCAN response to a field in VASP (again, by damped steps, as the Born charges had missed their sum rule), 2 runs (96 to 99 atoms): 2,467 to 2,967 s each on 16 vCPUs (Intel Xeon)."]}